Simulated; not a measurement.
{"formula": "Fe2MoSi", "space_group": "P4/mmm", "property": "optical response and colour of a metal", "method": {"name": "r²SCAN", "program": "dft", "known_error": "In our tests on 21 metals, its reflectance near 633 nm missed the measured one by 4 percentage points in the median, but by 19 to 28 in copper, TiN and AuAl₂, and in an earlier test by 38 in VN."}, "notes": ["The spectrum is that of independent particles, without local fields or spin–orbit coupling. The free electrons' damping isn't calculated, but taken as 0.1 eV. The transitions between bands are smeared by 0.1 eV, and their lifetimes, which would smooth peaks and dips, are left out.", "A reflectance is a flat surface's at normal incidence, and the colour is that of its mirror reflection in daylight. They and ε are means over polarisations. The film is free-standing and has that mean ε, and the sunlight is AM1.5G. The sphere is far smaller than the wavelength, and a value for a range is a mean over photon energy.", "These are the figures of the magnetic order that is given, and can change much with that order. The plasma energy and colour can be far off if the moments are false.", "The lowest plasmon is taken as the first energy at which ε₁ rises through zero with an ε₂ under 2, or under 5 if that zero is sharp. The strongest peak of energy loss can lie far higher. Over 8 eV ε₁ often grazes zero, so the plasmon can be many eV wide, and another zero could have counted. Its energy hasn't been tested against measurement.", "The remaining notes are on the crystal's structure and ground state.", "r²SCAN puts the magnetic metals Cr, Fe and Co too low in energy beside many of their compounds, so one that has been made can seem unstable, most of all where that element is among its competing phases.", "r²SCAN can give a metal moments that are too large, or that the real one lacks, and can choose the wrong order."], "values": {"unscreened_plasma_energy_of_free_electrons_eV": 3.66, "least_unscreened_plasma_energy_over_polarisations_eV": 2.93, "polarisation_of_plasmon_and_onset": "across c", "lowest_plasmon_eV": 21.86, "interband_onset_eV": null, "reflectance_percent": {"450 nm": 52, "550 nm": 58, "633 nm": 59, "650 nm": 59}, "permittivity_at_633_nm": {"ε1": 2.7, "ε2": 29}, "interband_ε2": {"0.5 eV": 31, "0.75 eV": 37, "1 eV": 47, "1.25 eV": 41, "1.5 eV": 37, "2 eV": 29, "3 eV": 18, "5 eV": 11}, "colour_CIELAB": {"L*": 80, "a*": -1, "b*": 5, "C*": 5}, "sunlight_absorbed_by_an_opaque_piece_percent": 41, "daylight_through_a_10_nm_film_percent": 16, "width_of_hyperbolic_range_eV": 0.0, "absorption_of_a_small_sphere_in_water_um2_per_um3": {"400 to 700 nm": 11, "700 to 1350 nm": 3.3}, "mean_interband_ε2_from_800_to_2500_nm": 40}, "structure": {"cell": {"a": 2.96, "c": 5.685}, "sites": [["Fe", "2g", 0, 0, 0.2694], ["Mo", "1c", 0.5, 0.5, 0], ["Si", "1d", 0.5, 0.5, 0.5]], "relaxed_in": "r²SCAN", "starting_structure": "a calculated one from the Alexandria database"}, "ground_state": {"method": "r²SCAN", "program": "dft", "energy_above_hull_meV_per_atom": 198, "magnetic_order": "antiferromagnetic"}, "notes_on_the_results": {"notes": ["The free electrons' plasma energy is 3.66 eV (4.0 across c and 2.9 along c). The plasmon is given for light polarised across c, where the crystal conducts best. That polarisation's ε₁ first rises through zero at 0.52 eV, but with an ε₂ of 43 that is too damped to count as a plasmon. The lowest zero that is sharp, or has little loss, is the plasmon at 21.86 eV.", "Up to 8 eV, the mean ε₂ of the transitions between bands has a local peak of 47 at 1.0 eV. For light polarised across c, the ε₂ of the transitions between bands is already over 1 at 0.3 eV, the lowest energy that is looked at, so no onset is given. A clear window, in which it stays under 1 just above the plasmon, is looked for only where the plasmon lies under 5 eV.", "At 633 nm, by axis, ε is 6.5 + 30i across c and −4.7 + 29i along c. Depending on the polarisation, it reflects 57% across c and 62% along c, a contrast of 5 points.", "The absorption of a small sphere of it in water has no strong, clear peak between 0.5 and 5 eV, but rises to 47 μm² per μm³ by 5 eV. The sphere's plasmon needs ε₁ near −3.5 and a small ε₂.", "From 1.60 eV to 2.70 eV, ε₁ is negative for one polarisation and positive for another, and that is the widest of several such stretches. But to count as hyperbolic it has to be larger in size than ε₂ in both, and no such range is 0.05 eV wide. Within that stretch it comes nearest at 1.96 eV, where ε is 6.5 + 30i across c and −4.7 + 29i along c."]}, "run_times": {"this_property": ["r²SCAN single point with independent-particle optics (8 atoms, 864 k-points, 114 bands, k·p interpolation between the k-points, spin-polarised): 93 s on 4 vCPUs (AMD EPYC)."]}}